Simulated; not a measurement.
{"formula": "Zr2TiO6", "space_group": "P4_2/mnm", "property": "band gap", "method": {"name": "HSE06, without phonons or spin–orbit coupling, but for the values that name the coupling", "program": "dft", "known_error": "In our tests on 35 oxides of early transition metals to which it gave over 4 eV, HSE06's gap was always wider than the measured one, mostly an edge of absorption, by 1.0 eV on average."}, "notes": ["HSE06's band edges were sought on its k-mesh, at points where the ground state's bands lie at or near their edges, and where its own levels pointed to a narrower gap. So a place that symmetry doesn't fix is usually taken from those bands, and is only rough.", "Coordinates of k are in the reciprocal axes of the conventional cell."], "values": {"band_gap_eV": 4.2, "gap_type": "indirect", "valence_top_at": "Γ", "conduction_bottom_at": "near k = (0.26, 0.03, 0)", "least_direct_gap_eV": 4.27, "least_direct_gap_at": "Γ", "band_gap_with_spin_orbit_eV": 4.2}, "structure": {"cell": {"a": 4.776, "c": 9.473}, "sites": [["Zr", "4e", 0, 0, 0.3327], ["Ti", "2a", 0, 0, 0], ["O", "4f", 0.2951, 0.2951, 0], ["O", "8j", 0.3099, 0.3099, 0.3425]], "relaxed_in": "r²SCAN", "starting_structure": "a calculated one from the Alexandria database"}, "ground_state": {"method": "r²SCAN", "program": "dft", "energy_above_hull_meV_per_atom": 66, "band_gap_eV": 2.99, "magnetic_order": "none"}, "notes_on_the_results": {"notes": ["Spin–orbit coupling doesn't change the gap in r²SCAN on this structure, and so is taken not to change HSE06's."]}, "run_times": {"this_property": ["HSE06 single point with band energies (18 atoms, 75 k-points, bands at 6 k-points): 2.0 min on 16 vCPUs (AMD EPYC).", "r²SCAN+SOC single point with band energies (18 atoms, 75 k-points, with a search for the band edges over many further k-points): 2.1 min on 16 vCPUs (AMD EPYC).", "Together these used 65 vCPU-minutes.", "Of these, the runs added for a study of the band edges with spin–orbit coupling (methods run: r²SCAN+SOC) used 34 vCPU-minutes.", "A calculation may also rest on runs that weren't added for it."]}}